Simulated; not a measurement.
{"formula": "CuMgVO4", "space_group": "Cmcm", "property": "electronic permittivity and Born charges", "method": {"name": "HSE06 perturbation theory, with the ions held, on the structure from r²SCAN", "program": "dft", "known_error": "In our tests of HSE06 on 19 crystals without moments, the electronic permittivity was typically 2% from the measured one, and at worst 35% too low."}, "notes": ["The indices and the reflectance, at normal incidence, hold well below the gap and above the vibrations, and the polarisability is by Clausius and Mossotti's relation. A single permittivity is a mean over directions, and the single index and the reflectance follow from the mean electronic permittivity. The principal indices are listed lowest first, and the birefringence is their spread.", "Tensors have x along a and y in the plane of a and b, and a Born tensor is that of the atom at its site's listed position, with a row for each direction of the field. An element's sites are numbered in the structure's order.", "The structure's stability wasn't tested in HSE06.", "The remaining notes are on the crystal's structure and ground state.", "r²SCAN binds monovalent Cu in oxides too weakly against divalent Cu and the metal, by about 0.1 eV for each Cu atom in our test against measurement. So it makes Cu₂O unstable against CuO and Cu, though the real one is stable.", "r²SCAN puts Cu's and Ag's filled d levels too high, so such a compound's gap is typically 0.8 to 1.5 eV too narrow, and can close."], "caution": "Some of these results are doubtful; see the notes after them.", "values": {"electronic_permittivity": 4.46, "refractive_index": 2.11, "principal_refractive_indices": [1.93, 2.039, 2.347], "birefringence": 0.417, "reflectance_below_the_gap": 0.128, "electronic_polarisability_Å3_per_formula_unit": 9.82, "electronic_permittivity_tensor": [[3.72, 0, 0], [0, 4.16, 0], [0, 0, 5.51]], "born_charges_e": [{"site": "Cu", "mean": 0.7, "tensor": [[0.84, 0, 0], [0, 0.68, 0], [0, 0, 0.59]]}, {"site": "Mg", "mean": 2.6, "tensor": [[2.92, 0, 0], [0, 2.73, 0.56], [0, -0.59, 2.14]]}, {"site": "V", "mean": 3.94, "tensor": [[3.51, 0, 0], [0, 3.78, 0], [0, 0, 4.54]]}, {"site": "O1", "mean": -1.77, "tensor": [[-0.98, 0, 0], [0, -1.81, -0.76], [0, -1.47, -2.53]]}, {"site": "O2", "mean": -1.85, "tensor": [[-2.66, -0.61, 0], [-0.51, -1.78, 0], [0, 0, -1.11]]}]}, "structure": {"cell": {"a": 5.7, "b": 8.624, "c": 6.246}, "sites": [["Cu", "4c", 0, 0.3362, 0.25], ["Mg", "4a", 0, 0, 0], ["V", "4c", 0, 0.6436, 0.25], ["O", "8f", 0, 0.2412, 0.5299], ["O", "8g", 0.2479, 0.0231, 0.25]], "relaxed_in": "r²SCAN", "starting_structure": "a calculated one from the Materials Project"}, "ground_state": {"method": "r²SCAN", "program": "dft", "energy_above_hull_meV_per_atom": 19, "magnetic_order": "none"}, "notes_on_the_results": {"notes": ["Where the gap without exact exchange is narrow or closed, as it is here, HSE06's electronic permittivity can be far off."]}, "run_times": {"this_property": ["HSE06 single point (14 atoms, 36 k-points): 11 s on 16 vCPUs (AMD EPYC).", "HSE06 DFPT permittivity and Born charges with their ground state (14 atoms, 36 k-points): 5.0 min on 16 vCPUs (AMD EPYC).", "Together these used 84 vCPU-minutes."]}}